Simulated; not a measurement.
{"formula": "RbP15", "space_group": "P-1", "property": "Bader charges", "method": {"name": "r²SCAN+rVV10, with Bader's analysis of the density", "program": "our DFT code", "known_error": "In our tests on over 100 crystals, our DFT code's and VASP's mean charges of an element differed by 0.01 e in the median, and by about 0.3 e at most, in perchlorates, where our DFT code's match a calculation with all the electrons."}, "notes": ["Sites are numbered by element in the order of the structure's list, and are given only where an element's atoms differ by 0.05 e or more.", "A Bader charge is not an oxidation state: in a salt it's usually smaller, and in an alloy it also counts how the atoms share the space.", "Our own script averages the atoms' charges, and gives any maximum of the density on a bond between two like atoms of a non-metal or metalloid to those atoms.", "The remaining notes are on the crystal's structure and ground state.", "The gap in r²SCAN+rVV10 is typically 20 to 30% too narrow, by our tests."], "structure": {"cell": {"a": 7.271, "b": 9.231, "c": 12.235, "alpha": 88.94, "beta": 78.21, "gamma": 71.05}, "sites": [["Rb", "2i", 0.2183, 0.2894, 0.4968], ["P", "2i", 0.0121, 0.1565, 0.0865], ["P", "2i", 0.0175, 0.0705, 0.6851], ["P", "2i", 0.0294, 0.6063, 0.855], ["P", "2i", 0.1114, 0.7326, 0.1929], ["P", "2i", 0.1145, 0.6024, 0.6758], ["P", "2i", 0.2066, 0.9148, 0.7843], ["P", "2i", 0.2482, 0.0027, 0.3086], ["P", "2i", 0.2886, 0.6188, 0.315], ["P", "2i", 0.3031, 0.0392, 0.1258], ["P", "2i", 0.3137, 0.516, 0.9138], ["P", "2i", 0.3366, 0.8086, 0.0627], ["P", "2i", 0.3378, 0.7092, 0.6664], ["P", "2i", 0.3877, 0.2709, 0.8735], ["P", "2i", 0.4718, 0.4082, 0.2149], ["P", "2i", 0.4819, 0.7658, 0.309]], "relaxed_in": "r²SCAN+rVV10", "starting_structure": "a calculated one from the Materials Project"}, "values": {"mean_charges_e": {"Rb": 0.81, "P": -0.05}, "charges_of_unlike_sites_e": {"P1": -0.02, "P2": -0.1, "P3": 0.01, "P4": 0.02, "P5": -0.3, "P6": -0.03, "P7": -0.08, "P8": -0.1, "P9": 0.01, "P10": -0.02, "P11": 0.02, "P12": -0.11, "P13": 0.01, "P14": -0.04, "P15": -0.08}, "mean_basin_volumes_Å3": {"Rb": 28.3, "P": 23.2}}, "ground_state": {"method": "r²SCAN+rVV10", "program": "our DFT code", "energy_above_hull_meV_per_atom": 0, "magnetic_order": "none"}, "run_times": {"this_property": ["Our DFT code, r²SCAN+rVV10 single point with Bader charges (32 atoms, 60 k-points): 41 s on 16 vCPUs (Intel Xeon)."]}}